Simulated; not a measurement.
{"material": "amorphous B₀.₈Mg₀.₂O₁.₄ on GaN", "family": "amorphous insulators on GaN and silicon carbide", "design": {"channel": "GaN", "host": "B", "guest": "Mg", "share": 0.2, "nitrogen": 0}, "what": "one periodic stack of amorphous B₀.₈Mg₀.₂O₁.₄ and GaN(0001), with two interfaces", "formula": "Ga120Mg12B48H18N120O93", "method": "Quenched from the melt with the learned potential PET-MAD, and partly relaxed in r²SCAN with the channel's inner planes held. The barriers use this stack's line-up, HSE06 edges for the channel, and dielectric-dependent PBE0 edges for the vibrating glass. The channel is two mirrored halves, whose backs are capped with hydrogen and face each other across a gap.", "check_against_measurements": {"summary": "Barriers for holes were compared with 18 photoemission values from three groups, mostly of simple oxides on GaN. A change of insulator within one group's values was 0.63 eV off, against 1.03 eV for predicting no change, but among the metal oxides alone it was hardly better than predicting no change. Barriers for electrons failed the same check (1.6 eV off, no better than no change), and oxynitrides, the interface's own dipole and the other properties are unchecked.", "properties": {"barrier for holes": {"bar": "missed, with an error in a change of 0.63 eV, where 0.5 was allowed and predicting no change gives 1.03", "least_change_taken_as_resolved": "0.65 eV"}}, "failed": {"barrier for electrons": "an error in a change of 1.63 eV, against a bar of 0.50 and 1.60 for predicting no change"}}, "known_limit": "Against 12 measured cases on GaN and SiC, ten of this method's conduction edges were within about 0.8 eV, as often high as low. MgO's was about 3 eV too low, and that of an oxide of Al and Ti 1.5 eV too high. So a change in the barrier for electrons between insulators was no better than predicting none.", "caveats": ["By our own rule, a cell is partly crystallised if its cations' strongest Bragg peak is over half a perfect crystal's. Glassy ones have 0.15 to 0.4 of it, and some lie between.", "The hybrid's gaps of these glasses can miss those of real films by about 2 eV either way. Silica's is 9.9 eV against a measured 8.9 (Afanas'ev and Stesmans, 2000), and MgO's barriers on GaN are 2.3 eV for holes and 0.1 for electrons, against a measured 1.2 and 2.8 (Supardan and colleagues, 2019)."], "quench_ps": 13.8, "partly_crystallised": false, "strongest_bragg_peak_of_the_cations": 0.12, "barriers_ev": {"electrons": 3.255, "holes": 2.533}, "r2scan_gap_at_one_k_point_ev": 2.178, "largest_force_left_ev_angstrom": 0.146, "structure_from_learned_potential": {"lattice_angstrom": [[9.567, 5.524, 0.0], [-9.567, 5.524, 0.0], [0.0, 0.0, 48.872]], "sites_fractional": [["Ga", 0.9967, 0.4897, 0.5753], ["Ga", 0.1611, 0.8268, 0.5715], ["Ga", 0.9959, 0.998, 0.5743], ["Ga", 0.1734, 0.3329, 0.5715], ["Ga", 0.3304, 0.664, 0.5736], ["Ga", 0.3416, 0.1596, 0.5788], ["Ga", 0.5034, 0.4972, 0.5671], ["Ga", 0.6702, 0.8405, 0.5749], ["Ga", 0.4967, 0.0127, 0.575], ["Ga", 0.6531, 0.3208, 0.5782], ["Ga", 0.8358, 0.6585, 0.5744], ["Ga", 0.839, 0.1699, 0.5746], ["N", 0.1623, 0.6585, 0.5608], ["N", 0.3236, 0.9922, 0.5597], ["N", 0.1692, 0.1618, 0.5625], ["N", 0.3384, 0.5016, 0.5593], ["N", 0.4989, 0.838, 0.5637], ["N", 0.4951, 0.3273, 0.5607], ["N", 0.6704, 0.6681, 0.5624], ["N", 0.8332, 0.0026, 0.5602], ["N", 0.6724, 0.1695, 0.5613], ["N", 0.8305, 0.4919, 0.5619], ["N", 0.9938, 0.8293, 0.5606], ["N", 0.0076, 0.3324, 0.5601], ["Ga", 0.1652, 0.6648, 0.521], ["Ga", 0.3323, 0.9998, 0.5208], ["Ga", 0.1677, 0.1649, 0.522], ["Ga", 0.3327, 0.5002, 0.5196], ["Ga", 0.5001, 0.8352, 0.5221], ["Ga", 0.4993, 0.3295, 0.5208], ["Ga", 0.6694, 0.6688, 0.5208], ["Ga", 0.834, 0.0015, 0.521], ["Ga", 0.6681, 0.1678, 0.5217], ["Ga", 0.8328, 0.4981, 0.522], ["Ga", 0.9992, 0.8332, 0.5209], ["Ga", 0.0003, 0.3332, 0.5208], ["N", 0.0, 0.5, 0.5079], ["N", 0.1667, 0.8333, 0.5079], ["N", 0.0, 0.0, 0.5079], ["N", 0.1667, 0.3333, 0.5079], ["N", 0.3333, 0.6667, 0.5079], ["N", 0.3333, 0.1667, 0.5079], ["N", 0.5, 0.5, 0.5079], ["N", 0.6667, 0.8333, 0.5079], ["N", 0.5, 0.0, 0.5079], ["N", 0.6667, 0.3333, 0.5079], ["N", 0.8333, 0.6667, 0.5079], ["N", 0.8333, 0.1667, 0.5079], ["Ga", 0.0, 0.5, 0.4678], ["Ga", 0.1667, 0.8333, 0.4678], ["Ga", 0.0, 0.0, 0.4678], ["Ga", 0.1667, 0.3333, 0.4678], ["Ga", 0.3333, 0.6667, 0.4678], ["Ga", 0.3333, 0.1667, 0.4678], ["Ga", 0.5, 0.5, 0.4678], ["Ga", 0.6667, 0.8333, 0.4678], ["Ga", 0.5, 0.0, 0.4678], ["Ga", 0.6667, 0.3333, 0.4678], ["Ga", 0.8333, 0.6667, 0.4678], ["Ga", 0.8333, 0.1667, 0.4678], ["N", 0.1667, 0.6667, 0.4547], ["N", 0.3333, 1.0, 0.4547], ["N", 0.1667, 0.1667, 0.4547], ["N", 0.3333, 0.5, 0.4547], ["N", 0.5, 0.8333, 0.4547], ["N", 0.5, 0.3333, 0.4547], ["N", 0.6667, 0.6667, 0.4547], ["N", 0.8333, 1.0, 0.4547], ["N", 0.6667, 0.1667, 0.4547], ["N", 0.8333, 0.5, 0.4547], ["N", 0.0, 0.8333, 0.4547], ["N", 1.0, 0.3333, 0.4547], ["Ga", 0.1667, 0.6667, 0.4147], ["Ga", 0.3333, 1.0, 0.4147], ["Ga", 0.1667, 0.1667, 0.4147], ["Ga", 0.3333, 0.5, 0.4147], ["Ga", 0.5, 0.8333, 0.4147], ["Ga", 0.5, 0.3333, 0.4147], ["Ga", 0.6667, 0.6667, 0.4147], ["Ga", 0.8333, 1.0, 0.4147], ["Ga", 0.6667, 0.1667, 0.4147], ["Ga", 0.8333, 0.5, 0.4147], ["Ga", 0.0, 0.8333, 0.4147], ["Ga", 1.0, 0.3333, 0.4147], ["N", 0.0, 0.5, 0.4016], ["N", 0.1667, 0.8333, 0.4016], ["N", 0.0, 0.0, 0.4016], ["N", 0.1667, 0.3333, 0.4016], ["N", 0.3333, 0.6667, 0.4016], ["N", 0.3333, 0.1667, 0.4016], ["N", 0.5, 0.5, 0.4016], ["N", 0.6667, 0.8333, 0.4016], ["N", 0.5, 0.0, 0.4016], ["N", 0.6667, 0.3333, 0.4016], ["N", 0.8333, 0.6667, 0.4016], ["N", 0.8333, 0.1667, 0.4016], ["Ga", 0.0, 0.5, 0.3615], ["Ga", 0.1667, 0.8333, 0.3615], ["Ga", 0.0, 0.0, 0.3615], ["Ga", 0.1667, 0.3333, 0.3615], ["Ga", 0.3333, 0.6667, 0.3615], ["Ga", 0.3333, 0.1667, 0.3615], ["Ga", 0.5, 0.5, 0.3615], ["Ga", 0.6667, 0.8333, 0.3615], ["Ga", 0.5, 0.0, 0.3615], ["Ga", 0.6667, 0.3333, 0.3615], ["Ga", 0.8333, 0.6667, 0.3615], ["Ga", 0.8333, 0.1667, 0.3615], ["N", 0.1667, 0.6667, 0.3484], ["N", 0.3333, 1.0, 0.3484], ["N", 0.1667, 0.1667, 0.3484], ["N", 0.3333, 0.5, 0.3484], ["N", 0.5, 0.8333, 0.3484], ["N", 0.5, 0.3333, 0.3484], ["N", 0.6667, 0.6667, 0.3484], ["N", 0.8333, 1.0, 0.3484], ["N", 0.6667, 0.1667, 0.3484], ["N", 0.8333, 0.5, 0.3484], ["N", 0.0, 0.8333, 0.3484], ["N", 1.0, 0.3333, 0.3484], ["H", 0.3333, 1.0, 0.3276], ["H", 0.1667, 0.1667, 0.3276], ["H", 0.3333, 0.5, 0.3276], ["H", 0.5, 0.8333, 0.3276], ["H", 0.6667, 0.6667, 0.3276], ["H", 0.6667, 0.1667, 0.3276], ["H", 0.8333, 0.5, 0.3276], ["H", 0.0, 0.8333, 0.3276], ["H", 1.0, 0.3333, 0.3276], ["Ga", 0.0002, 0.489, 0.0007], ["Ga", 0.1662, 0.8276, 0.0011], ["Ga", 0.0019, 0.9929, 0.998], ["Ga", 0.1706, 0.332, 0.0014], ["Ga", 0.3295, 0.6659, 1.0], ["Ga", 0.3348, 0.1592, 0.999], ["Ga", 0.4986, 0.4933, 0.0017], ["Ga", 0.6609, 0.8269, 0.999], ["Ga", 0.4983, 0.0021, 0.0013], ["Ga", 0.6621, 0.3327, 0.9986], ["Ga", 0.8353, 0.6666, 0.0004], ["Ga", 0.8323, 0.1647, 0.0022], ["N", 0.1597, 0.6577, 0.014], ["N", 0.3303, 0.9935, 0.0144], ["N", 0.1667, 0.1611, 0.0115], ["N", 0.3354, 0.5023, 0.0135], ["N", 0.4981, 0.833, 0.0127], ["N", 0.4956, 0.3244, 0.0143], ["N", 0.666, 0.6648, 0.0133], ["N", 0.8332, 0.9946, 0.0114], ["N", 0.6666, 0.1688, 0.0136], ["N", 0.8358, 0.4972, 0.0115], ["N", 0.002, 0.8316, 0.0138], ["N", 0.0011, 0.3275, 0.0144], ["Ga", 0.1657, 0.6656, 0.0535], ["Ga", 0.333, 0.9996, 0.0535], ["Ga", 0.1669, 0.1651, 0.0523], ["Ga", 0.3341, 0.501, 0.0532], ["Ga", 0.4998, 0.8333, 0.0528], ["Ga", 0.4993, 0.3314, 0.0533], ["Ga", 0.6666, 0.6668, 0.053], ["Ga", 0.8337, 0.9985, 0.0524], ["Ga", 0.6662, 0.1676, 0.0532], ["Ga", 0.8336, 0.4995, 0.0525], ["Ga", 0.0006, 0.8335, 0.0532], ["Ga", 0.0004, 0.3331, 0.0539], ["N", 0.0, 0.5, 0.0662], ["N", 0.1667, 0.8333, 0.0662], ["N", 0.0, 0.0, 0.0662], ["N", 0.1667, 0.3333, 0.0662], ["N", 0.3333, 0.6667, 0.0662], ["N", 0.3333, 0.1667, 0.0662], ["N", 0.5, 0.5, 0.0662], ["N", 0.6667, 0.8333, 0.0662], ["N", 0.5, 0.0, 0.0662], ["N", 0.6667, 0.3333, 0.0662], ["N", 0.8333, 0.6667, 0.0662], ["N", 0.8333, 0.1667, 0.0662], ["Ga", 0.0, 0.5, 0.1063], ["Ga", 0.1667, 0.8333, 0.1063], ["Ga", 0.0, 0.0, 0.1063], ["Ga", 0.1667, 0.3333, 0.1063], ["Ga", 0.3333, 0.6667, 0.1063], ["Ga", 0.3333, 0.1667, 0.1063], ["Ga", 0.5, 0.5, 0.1063], ["Ga", 0.6667, 0.8333, 0.1063], ["Ga", 0.5, 0.0, 0.1063], ["Ga", 0.6667, 0.3333, 0.1063], ["Ga", 0.8333, 0.6667, 0.1063], ["Ga", 0.8333, 0.1667, 0.1063], ["N", 0.1667, 0.6667, 0.1194], ["N", 0.3333, 1.0, 0.1194], ["N", 0.1667, 0.1667, 0.1194], ["N", 0.3333, 0.5, 0.1194], ["N", 0.5, 0.8333, 0.1194], ["N", 0.5, 0.3333, 0.1194], ["N", 0.6667, 0.6667, 0.1194], ["N", 0.8333, 1.0, 0.1194], ["N", 0.6667, 0.1667, 0.1194], ["N", 0.8333, 0.5, 0.1194], ["N", 0.0, 0.8333, 0.1194], ["N", 1.0, 0.3333, 0.1194], ["Ga", 0.1667, 0.6667, 0.1594], ["Ga", 0.3333, 1.0, 0.1594], ["Ga", 0.1667, 0.1667, 0.1594], ["Ga", 0.3333, 0.5, 0.1594], ["Ga", 0.5, 0.8333, 0.1594], ["Ga", 0.5, 0.3333, 0.1594], ["Ga", 0.6667, 0.6667, 0.1594], ["Ga", 0.8333, 1.0, 0.1594], ["Ga", 0.6667, 0.1667, 0.1594], ["Ga", 0.8333, 0.5, 0.1594], ["Ga", 0.0, 0.8333, 0.1594], ["Ga", 1.0, 0.3333, 0.1594], ["N", 0.0, 0.5, 0.1725], ["N", 0.1667, 0.8333, 0.1725], ["N", 0.0, 0.0, 0.1725], ["N", 0.1667, 0.3333, 0.1725], ["N", 0.3333, 0.6667, 0.1725], ["N", 0.3333, 0.1667, 0.1725], ["N", 0.5, 0.5, 0.1725], ["N", 0.6667, 0.8333, 0.1725], ["N", 0.5, 0.0, 0.1725], ["N", 0.6667, 0.3333, 0.1725], ["N", 0.8333, 0.6667, 0.1725], ["N", 0.8333, 0.1667, 0.1725], ["Ga", 0.0, 0.5, 0.2126], ["Ga", 0.1667, 0.8333, 0.2126], ["Ga", 0.0, 0.0, 0.2126], ["Ga", 0.1667, 0.3333, 0.2126], ["Ga", 0.3333, 0.6667, 0.2126], ["Ga", 0.3333, 0.1667, 0.2126], ["Ga", 0.5, 0.5, 0.2126], ["Ga", 0.6667, 0.8333, 0.2126], ["Ga", 0.5, 0.0, 0.2126], ["Ga", 0.6667, 0.3333, 0.2126], ["Ga", 0.8333, 0.6667, 0.2126], ["Ga", 0.8333, 0.1667, 0.2126], ["N", 0.1667, 0.6667, 0.2257], ["N", 0.3333, 1.0, 0.2257], ["N", 0.1667, 0.1667, 0.2257], ["N", 0.3333, 0.5, 0.2257], ["N", 0.5, 0.8333, 0.2257], ["N", 0.5, 0.3333, 0.2257], ["N", 0.6667, 0.6667, 0.2257], ["N", 0.8333, 1.0, 0.2257], ["N", 0.6667, 0.1667, 0.2257], ["N", 0.8333, 0.5, 0.2257], ["N", 0.0, 0.8333, 0.2257], ["N", 1.0, 0.3333, 0.2257], ["H", 0.3333, 1.0, 0.2465], ["H", 0.1667, 0.1667, 0.2465], ["H", 0.3333, 0.5, 0.2465], ["H", 0.5, 0.8333, 0.2465], ["H", 0.6667, 0.6667, 0.2465], ["H", 0.6667, 0.1667, 0.2465], ["H", 0.8333, 0.5, 0.2465], ["H", 0.0, 0.8333, 0.2465], ["H", 1.0, 0.3333, 0.2465], ["O", 0.5816, 0.0671, 0.8739], ["B", 0.3334, 0.9952, 0.8188], ["Mg", 0.281, 0.9704, 0.8868], ["O", 0.3883, 0.5872, 0.6947], ["O", 0.8366, 0.7029, 0.9641], ["O", 0.2333, 0.027, 0.8129], ["B", 0.089, 0.688, 0.906], ["B", 0.1316, 0.4153, 0.9495], ["O", 0.3935, 0.2698, 0.8064], ["O", 0.4236, 0.1685, 0.7341], ["O", 0.3239, 0.4377, 0.736], ["O", 0.9244, 0.614, 0.7244], ["O", 0.9998, 0.9511, 0.9597], ["Mg", 0.582, 0.7697, 0.7592], ["Mg", 0.1521, 0.2738, 0.7184], ["B", 0.5263, 0.048, 0.8485], ["B", 0.2934, 0.5043, 0.6234], ["Mg", 0.8352, 0.0601, 0.7077], ["B", 0.6555, 0.7723, 0.9386], ["O", 0.3969, 0.0374, 0.8453], ["O", 0.6785, 0.0301, 0.6859], ["O", 0.3698, 0.0091, 0.9238], ["O", 0.0555, 0.5033, 0.7953], ["O", 0.2777, 0.6605, 0.9642], ["B", 0.8103, 0.6834, 0.6376], ["B", 0.8892, 0.2889, 0.9473], ["O", 0.3445, 0.5137, 0.649], ["B", 0.771, 0.85, 0.8458], ["B", 0.9971, 0.4146, 0.8177], ["O", 0.0762, 0.4522, 0.7487], ["O", 0.7354, 0.7124, 0.8432], ["O", 0.4843, 0.0061, 0.6558], ["O", 0.7164, 0.9603, 0.7416], ["O", 0.4221, 0.2087, 0.6858], ["B", 0.6528, 0.4329, 0.6351], ["O", 0.5062, 0.0378, 0.9638], ["O", 0.5967, 0.9334, 0.9108], ["B", 0.8426, 0.8864, 0.7984], ["O", 0.9488, 0.6111, 0.8421], ["Mg", 0.9838, 0.3411, 0.8899], ["O", 0.174, 0.8117, 0.9634], ["B", 0.807, 0.7985, 0.7186], ["B", 0.5829, 0.0174, 0.6703], ["O", 0.0309, 0.5764, 0.8862], ["Mg", 0.7176, 0.5087, 0.7286], ["Mg", 0.0955, 0.0527, 0.6785], ["O", 0.7773, 0.1217, 0.7795], ["O", 0.6507, 0.4011, 0.697], ["B", 0.8771, 0.0485, 0.874], ["O", 0.8153, 0.1767, 0.9648], ["O", 0.1798, 0.3834, 0.6841], ["O", 0.1655, 0.4383, 0.922], ["B", 0.1327, 0.4911, 0.7746], ["O", 0.9637, 0.9765, 0.6113], ["O", 0.8686, 0.1979, 0.6113], ["B", 0.4064, 0.0558, 0.9493], ["B", 0.3712, 0.537, 0.7625], ["O", 0.4016, 0.661, 0.7417], ["Mg", 0.3977, 0.1067, 0.6402], ["B", 0.071, 0.2678, 0.6651], ["B", 0.1205, 0.1387, 0.8926], ["O", 0.9835, 0.0425, 0.8868], ["B", 0.957, 0.3247, 0.7441], ["O", 0.5975, 0.4693, 0.9242], ["O", 0.3941, 0.8432, 0.881], ["B", 0.7723, 0.6676, 0.8203], ["B", 0.2198, 0.5092, 0.8456], ["O", 0.1964, 0.9634, 0.6624], ["O", 0.1596, 0.2144, 0.6498], ["O", 0.1469, 0.1817, 0.8144], ["O", 0.2333, 0.3666, 0.6107], ["O", 0.0143, 0.3303, 0.6485], ["O", 0.5736, 0.3152, 0.6508], ["O", 0.9677, 0.2167, 0.7346], ["O", 0.8229, 0.9389, 0.8227], ["O", 0.1845, 0.3524, 0.9645], ["B", 0.3697, 0.5626, 0.7219], ["O", 0.7945, 0.831, 0.9313], ["B", 0.5388, 0.2375, 0.7502], ["O", 0.7153, 0.5612, 0.6485], ["O", 0.2093, 0.0982, 0.9006], ["O", 0.7129, 0.6925, 0.7311], ["O", 0.742, 0.5286, 0.8173], ["O", 0.6004, 0.3753, 0.7567], ["B", 0.5318, 0.9459, 0.8901], ["O", 0.5484, 0.6609, 0.9259], ["O", 0.8315, 0.8096, 0.6455], ["O", 0.9, 0.9036, 0.7061], ["B", 0.5912, 0.4326, 0.9515], ["O", 0.0824, 0.4893, 0.8453], ["O", 0.044, 0.7202, 0.6518], ["O", 0.3139, 0.6155, 0.6097], ["O", 0.0069, 0.287, 0.816], ["O", 0.3229, 0.6227, 0.8587], ["O", 0.1437, 0.6549, 0.9277], ["O", 0.3765, 0.9246, 0.8024], ["Mg", 0.1645, 0.9654, 0.935], ["O", 0.9841, 0.451, 0.612], ["B", 0.3058, 0.7357, 0.8647], ["O", 0.0061, 0.4162, 0.9593], ["O", 0.8656, 0.9608, 0.7754], ["B", 0.0386, 0.7407, 0.6239], ["B", 0.8479, 0.5038, 0.8276], ["B", 0.2035, 0.7141, 0.952], ["B", 0.0242, 0.6938, 0.7099], ["B", 0.7276, 0.1967, 0.7634], ["O", 0.5911, 0.1572, 0.7627], ["O", 0.1516, 0.8092, 0.6089], ["B", 0.2663, 0.1673, 0.8111], ["O", 0.5517, 0.86, 0.7912], ["O", 0.8532, 0.3829, 0.8229], ["O", 0.6593, 0.3684, 0.9621], ["O", 0.1926, 0.7412, 0.8546], ["O", 0.8803, 0.1647, 0.8647], ["B", 0.2272, 0.2496, 0.626], ["O", 0.5937, 0.0294, 0.8263], ["B", 0.5109, 0.5253, 0.9207], ["O", 0.3805, 0.4373, 0.9092], ["O", 0.8647, 0.2716, 0.9211], ["O", 0.4977, 0.569, 0.7746], ["Mg", 0.6559, 0.0227, 0.9442], ["B", 0.8358, 0.8885, 0.6217], ["B", 0.3013, 0.4939, 0.6755], ["O", 0.2189, 0.142, 0.7115], ["B", 0.2443, 0.3889, 0.9086], ["O", 0.8972, 0.6848, 0.6145], ["Mg", 0.8095, 0.1285, 0.8246], ["O", 0.6614, 0.431, 0.6078], ["O", 0.7637, 0.912, 0.8685], ["O", 0.1301, 0.7841, 0.6962], ["O", 0.5038, 0.4652, 0.9658], ["B", 0.5574, 0.3161, 0.6798], ["O", 0.6315, 0.8366, 0.9614], ["O", 0.7077, 0.8488, 0.6113], ["B", 0.7881, 0.0186, 0.7645], ["O", 0.9935, 0.1555, 0.6832], ["B", 0.9537, 0.3244, 0.6236], ["O", 0.2379, 0.4065, 0.8351], ["B", 0.5054, 0.9305, 0.8042], ["B", 0.1315, 0.8294, 0.6682], ["B", 0.0594, 0.6153, 0.8576], ["O", 0.2596, 0.5081, 0.7805], ["B", 0.8785, 0.8271, 0.9517], ["O", 0.8269, 0.3105, 0.7498], ["B", 0.354, 0.1744, 0.7111], ["Mg", 0.5337, 0.4281, 0.7888], ["O", 0.3289, 0.1089, 0.9624], ["O", 0.2959, 0.1877, 0.6158], ["B", 0.1341, 0.2922, 0.8212], ["O", 0.152, 0.2805, 0.8913], ["O", 0.827, 0.7548, 0.7981], ["O", 0.4838, 0.1298, 0.6012], ["O", 0.1027, 0.8148, 0.9031]]}, "structure_after_r2scan": {"lattice_angstrom": [[9.567, 5.524, 0.0], [-9.567, 5.524, 0.0], [0.0, 0.0, 48.872]], "sites_fractional": [["Ga", 0.9972, 0.4941, 0.5745], ["Ga", 0.1632, 0.831, 0.5715], ["Ga", 0.9971, 0.0008, 0.5744], ["Ga", 0.1755, 0.3369, 0.5711], ["Ga", 0.331, 0.6678, 0.5731], ["Ga", 0.3425, 0.1636, 0.5784], ["Ga", 0.5055, 0.5, 0.5678], ["Ga", 0.6714, 0.8439, 0.5746], ["Ga", 0.4993, 0.0166, 0.5748], ["Ga", 0.6532, 0.3237, 0.5785], ["Ga", 0.8372, 0.6616, 0.5745], ["Ga", 0.8427, 0.1742, 0.5751], ["N", 0.1631, 0.6627, 0.5606], ["N", 0.3261, 0.9965, 0.5597], ["N", 0.1702, 0.1651, 0.5625], ["N", 0.3409, 0.5056, 0.5592], ["N", 0.5001, 0.8411, 0.5635], ["N", 0.4964, 0.3299, 0.5606], ["N", 0.672, 0.6714, 0.5625], ["N", 0.8353, 0.0064, 0.5602], ["N", 0.6757, 0.1731, 0.5616], ["N", 0.8302, 0.4949, 0.5618], ["N", 0.9952, 0.8323, 0.5607], ["N", 0.0096, 0.3364, 0.56], ["Ga", 0.1652, 0.6654, 0.5209], ["Ga", 0.3326, 0.0002, 0.5208], ["Ga", 0.1675, 0.1653, 0.522], ["Ga", 0.3333, 0.5007, 0.5196], ["Ga", 0.5003, 0.8358, 0.5221], ["Ga", 0.4995, 0.3301, 0.5208], ["Ga", 0.6696, 0.6692, 0.5209], ["Ga", 0.8344, 0.0022, 0.5211], ["Ga", 0.6689, 0.1685, 0.5219], ["Ga", 0.8325, 0.4985, 0.522], ["Ga", 0.9992, 0.8335, 0.521], ["Ga", 0.0003, 0.3335, 0.5207], ["N", 0.0, 0.5, 0.5079], ["N", 0.1667, 0.8333, 0.5079], ["N", 0.0, 0.0, 0.5079], ["N", 0.1667, 0.3333, 0.5079], ["N", 0.3333, 0.6667, 0.5079], ["N", 0.3333, 0.1667, 0.5079], ["N", 0.5, 0.5, 0.5079], ["N", 0.6667, 0.8333, 0.5079], ["N", 0.5, 0.0, 0.5079], ["N", 0.6667, 0.3333, 0.5079], ["N", 0.8333, 0.6667, 0.5079], ["N", 0.8333, 0.1667, 0.5079], ["Ga", 0.0, 0.5, 0.4678], ["Ga", 0.1667, 0.8333, 0.4678], ["Ga", 0.0, 0.0, 0.4678], ["Ga", 0.1667, 0.3333, 0.4678], ["Ga", 0.3333, 0.6667, 0.4678], ["Ga", 0.3333, 0.1667, 0.4678], ["Ga", 0.5, 0.5, 0.4678], ["Ga", 0.6667, 0.8333, 0.4678], ["Ga", 0.5, 0.0, 0.4678], ["Ga", 0.6667, 0.3333, 0.4678], ["Ga", 0.8333, 0.6667, 0.4678], ["Ga", 0.8333, 0.1667, 0.4678], ["N", 0.1667, 0.6667, 0.4547], ["N", 0.3333, 1.0, 0.4547], ["N", 0.1667, 0.1667, 0.4547], ["N", 0.3333, 0.5, 0.4547], ["N", 0.5, 0.8333, 0.4547], ["N", 0.5, 0.3333, 0.4547], ["N", 0.6667, 0.6667, 0.4547], ["N", 0.8333, 1.0, 0.4547], ["N", 0.6667, 0.1667, 0.4547], ["N", 0.8333, 0.5, 0.4547], ["N", 0.0, 0.8333, 0.4547], ["N", 1.0, 0.3333, 0.4547], ["Ga", 0.1667, 0.6667, 0.4147], ["Ga", 0.3333, 1.0, 0.4147], ["Ga", 0.1667, 0.1667, 0.4147], ["Ga", 0.3333, 0.5, 0.4147], ["Ga", 0.5, 0.8333, 0.4147], ["Ga", 0.5, 0.3333, 0.4147], ["Ga", 0.6667, 0.6667, 0.4147], ["Ga", 0.8333, 1.0, 0.4147], ["Ga", 0.6667, 0.1667, 0.4147], ["Ga", 0.8333, 0.5, 0.4147], ["Ga", 0.0, 0.8333, 0.4147], ["Ga", 1.0, 0.3333, 0.4147], ["N", 0.0, 0.5, 0.4016], ["N", 0.1667, 0.8333, 0.4016], ["N", 0.0, 0.0, 0.4016], ["N", 0.1667, 0.3333, 0.4016], ["N", 0.3333, 0.6667, 0.4016], ["N", 0.3333, 0.1667, 0.4016], ["N", 0.5, 0.5, 0.4016], ["N", 0.6667, 0.8333, 0.4016], ["N", 0.5, 0.0, 0.4016], ["N", 0.6667, 0.3333, 0.4016], ["N", 0.8333, 0.6667, 0.4016], ["N", 0.8333, 0.1667, 0.4016], ["Ga", 0.0, 0.5, 0.3615], ["Ga", 0.1667, 0.8333, 0.3615], ["Ga", 0.0, 0.0, 0.3615], ["Ga", 0.1667, 0.3333, 0.3615], ["Ga", 0.3333, 0.6667, 0.3615], ["Ga", 0.3333, 0.1667, 0.3615], ["Ga", 0.5, 0.5, 0.3615], ["Ga", 0.6667, 0.8333, 0.3615], ["Ga", 0.5, 0.0, 0.3615], ["Ga", 0.6667, 0.3333, 0.3615], ["Ga", 0.8333, 0.6667, 0.3615], ["Ga", 0.8333, 0.1667, 0.3615], ["N", 0.1667, 0.6667, 0.3484], ["N", 0.3333, 1.0, 0.3484], ["N", 0.1667, 0.1667, 0.3484], ["N", 0.3333, 0.5, 0.3484], ["N", 0.5, 0.8333, 0.3484], ["N", 0.5, 0.3333, 0.3484], ["N", 0.6667, 0.6667, 0.3484], ["N", 0.8333, 1.0, 0.3484], ["N", 0.6667, 0.1667, 0.3484], ["N", 0.8333, 0.5, 0.3484], ["N", 0.0, 0.8333, 0.3484], ["N", 1.0, 0.3333, 0.3484], ["H", 0.3333, 1.0, 0.3276], ["H", 0.1667, 0.1667, 0.3276], ["H", 0.3333, 0.5, 0.3276], ["H", 0.5, 0.8333, 0.3276], ["H", 0.6667, 0.6667, 0.3276], ["H", 0.6667, 0.1667, 0.3276], ["H", 0.8333, 0.5, 0.3276], ["H", 0.0, 0.8333, 0.3276], ["H", 1.0, 0.3333, 0.3276], ["Ga", 0.9974, 0.4897, 0.9999], ["Ga", 0.1675, 0.8302, 0.0017], ["Ga", 0.0026, 0.9961, 0.9984], ["Ga", 0.1704, 0.3365, 0.0004], ["Ga", 0.3249, 0.6626, 0.0], ["Ga", 0.3341, 0.1629, 0.9999], ["Ga", 0.4995, 0.4969, 0.0017], ["Ga", 0.6615, 0.831, 0.9985], ["Ga", 0.4973, 0.0058, 0.0006], ["Ga", 0.6623, 0.336, 0.9983], ["Ga", 0.8356, 0.6698, 0.0004], ["Ga", 0.8343, 0.169, 0.0019], ["N", 0.1594, 0.659, 0.0139], ["N", 0.3308, 0.9969, 0.0146], ["N", 0.1664, 0.1656, 0.0114], ["N", 0.3365, 0.5046, 0.0138], ["N", 0.4946, 0.8333, 0.0114], ["N", 0.4964, 0.328, 0.0142], ["N", 0.6669, 0.6691, 0.0131], ["N", 0.8333, 0.9975, 0.0114], ["N", 0.6665, 0.1707, 0.0132], ["N", 0.8347, 0.5, 0.0117], ["N", 0.0035, 0.8344, 0.0138], ["N", 0.0018, 0.3304, 0.0146], ["Ga", 0.1654, 0.6654, 0.0535], ["Ga", 0.3332, 0.9999, 0.0537], ["Ga", 0.1666, 0.1663, 0.0524], ["Ga", 0.334, 0.501, 0.0533], ["Ga", 0.4991, 0.8332, 0.0524], ["Ga", 0.4997, 0.332, 0.0534], ["Ga", 0.6668, 0.6674, 0.0529], ["Ga", 0.8336, 0.9992, 0.0524], ["Ga", 0.6663, 0.168, 0.053], ["Ga", 0.8335, 0.4998, 0.0524], ["Ga", 0.0006, 0.8337, 0.0533], ["Ga", 0.0006, 0.3334, 0.0538], ["N", 0.0, 0.5, 0.0662], ["N", 0.1667, 0.8333, 0.0662], ["N", 0.0, 0.0, 0.0662], ["N", 0.1667, 0.3333, 0.0662], ["N", 0.3333, 0.6667, 0.0662], ["N", 0.3333, 0.1667, 0.0662], ["N", 0.5, 0.5, 0.0662], ["N", 0.6667, 0.8333, 0.0662], ["N", 0.5, 0.0, 0.0662], ["N", 0.6667, 0.3333, 0.0662], ["N", 0.8333, 0.6667, 0.0662], ["N", 0.8333, 0.1667, 0.0662], ["Ga", 0.0, 0.5, 0.1063], ["Ga", 0.1667, 0.8333, 0.1063], ["Ga", 0.0, 0.0, 0.1063], ["Ga", 0.1667, 0.3333, 0.1063], ["Ga", 0.3333, 0.6667, 0.1063], ["Ga", 0.3333, 0.1667, 0.1063], ["Ga", 0.5, 0.5, 0.1063], ["Ga", 0.6667, 0.8333, 0.1063], ["Ga", 0.5, 0.0, 0.1063], ["Ga", 0.6667, 0.3333, 0.1063], ["Ga", 0.8333, 0.6667, 0.1063], ["Ga", 0.8333, 0.1667, 0.1063], ["N", 0.1667, 0.6667, 0.1194], ["N", 0.3333, 1.0, 0.1194], ["N", 0.1667, 0.1667, 0.1194], ["N", 0.3333, 0.5, 0.1194], ["N", 0.5, 0.8333, 0.1194], ["N", 0.5, 0.3333, 0.1194], ["N", 0.6667, 0.6667, 0.1194], ["N", 0.8333, 1.0, 0.1194], ["N", 0.6667, 0.1667, 0.1194], ["N", 0.8333, 0.5, 0.1194], ["N", 0.0, 0.8333, 0.1194], ["N", 1.0, 0.3333, 0.1194], ["Ga", 0.1667, 0.6667, 0.1594], ["Ga", 0.3333, 1.0, 0.1594], ["Ga", 0.1667, 0.1667, 0.1594], ["Ga", 0.3333, 0.5, 0.1594], ["Ga", 0.5, 0.8333, 0.1594], ["Ga", 0.5, 0.3333, 0.1594], ["Ga", 0.6667, 0.6667, 0.1594], ["Ga", 0.8333, 1.0, 0.1594], ["Ga", 0.6667, 0.1667, 0.1594], ["Ga", 0.8333, 0.5, 0.1594], ["Ga", 0.0, 0.8333, 0.1594], ["Ga", 1.0, 0.3333, 0.1594], ["N", 0.0, 0.5, 0.1725], ["N", 0.1667, 0.8333, 0.1725], ["N", 0.0, 0.0, 0.1725], ["N", 0.1667, 0.3333, 0.1725], ["N", 0.3333, 0.6667, 0.1725], ["N", 0.3333, 0.1667, 0.1725], ["N", 0.5, 0.5, 0.1725], ["N", 0.6667, 0.8333, 0.1725], ["N", 0.5, 0.0, 0.1725], ["N", 0.6667, 0.3333, 0.1725], ["N", 0.8333, 0.6667, 0.1725], ["N", 0.8333, 0.1667, 0.1725], ["Ga", 0.0, 0.5, 0.2126], ["Ga", 0.1667, 0.8333, 0.2126], ["Ga", 0.0, 0.0, 0.2126], ["Ga", 0.1667, 0.3333, 0.2126], ["Ga", 0.3333, 0.6667, 0.2126], ["Ga", 0.3333, 0.1667, 0.2126], ["Ga", 0.5, 0.5, 0.2126], ["Ga", 0.6667, 0.8333, 0.2126], ["Ga", 0.5, 0.0, 0.2126], ["Ga", 0.6667, 0.3333, 0.2126], ["Ga", 0.8333, 0.6667, 0.2126], ["Ga", 0.8333, 0.1667, 0.2126], ["N", 0.1667, 0.6667, 0.2257], ["N", 0.3333, 1.0, 0.2257], ["N", 0.1667, 0.1667, 0.2257], ["N", 0.3333, 0.5, 0.2257], ["N", 0.5, 0.8333, 0.2257], ["N", 0.5, 0.3333, 0.2257], ["N", 0.6667, 0.6667, 0.2257], ["N", 0.8333, 1.0, 0.2257], ["N", 0.6667, 0.1667, 0.2257], ["N", 0.8333, 0.5, 0.2257], ["N", 0.0, 0.8333, 0.2257], ["N", 1.0, 0.3333, 0.2257], ["H", 0.3333, 1.0, 0.2465], ["H", 0.1667, 0.1667, 0.2465], ["H", 0.3333, 0.5, 0.2465], ["H", 0.5, 0.8333, 0.2465], ["H", 0.6667, 0.6667, 0.2465], ["H", 0.6667, 0.1667, 0.2465], ["H", 0.8333, 0.5, 0.2465], ["H", 0.0, 0.8333, 0.2465], ["H", 1.0, 0.3333, 0.2465], ["O", 0.6113, 0.1254, 0.8748], ["B", 0.3604, 0.0808, 0.8219], ["Mg", 0.2874, 0.008, 0.8861], ["O", 0.4223, 0.6247, 0.6908], ["O", 0.8412, 0.7103, 0.9641], ["O", 0.2569, 0.1103, 0.8181], ["B", 0.0919, 0.7155, 0.9045], ["B", 0.1647, 0.4743, 0.952], ["O", 0.4159, 0.3416, 0.8027], ["O", 0.4371, 0.2184, 0.737], ["O", 0.3544, 0.4981, 0.7348], ["O", 0.9648, 0.6371, 0.7217], ["O", 0.0051, 0.9587, 0.96], ["Mg", 0.5835, 0.848, 0.7605], ["Mg", 0.1704, 0.3247, 0.7189], ["B", 0.5556, 0.1215, 0.8501], ["B", 0.3029, 0.5155, 0.6223], ["Mg", 0.8507, 0.0885, 0.7062], ["B", 0.6663, 0.7871, 0.9381], ["O", 0.4259, 0.1124, 0.8481], ["O", 0.6872, 0.0351, 0.6843], ["O", 0.3768, 0.0417, 0.923], ["O", 0.0673, 0.5639, 0.7873], ["O", 0.2439, 0.6298, 0.9625], ["B", 0.8128, 0.6892, 0.6378], ["B", 0.9028, 0.3101, 0.9482], ["O", 0.3697, 0.5292, 0.6465], ["B", 0.7865, 0.9226, 0.8408], ["B", 0.0203, 0.4915, 0.8121], ["O", 0.0991, 0.4892, 0.7435], ["O", 0.7493, 0.7852, 0.8374], ["O", 0.4846, 0.0153, 0.6575], ["O", 0.7456, 0.0088, 0.7425], ["O", 0.4335, 0.241, 0.6881], ["B", 0.6563, 0.4383, 0.6353], ["O", 0.5063, 0.0477, 0.9632], ["O", 0.6117, 0.9703, 0.9093], ["B", 0.8939, 0.9727, 0.7957], ["O", 0.9704, 0.6836, 0.8403], ["Mg", 0.0052, 0.3888, 0.8921], ["O", 0.1893, 0.819, 0.9642], ["B", 0.8381, 0.8224, 0.7114], ["B", 0.5866, 0.0243, 0.6705], ["O", 0.0526, 0.6208, 0.8819], ["Mg", 0.7579, 0.5308, 0.7248], ["Mg", 0.1143, 0.0887, 0.6807], ["O", 0.8054, 0.1827, 0.7778], ["O", 0.679, 0.3961, 0.6968], ["B", 0.8878, 0.1094, 0.8709], ["O", 0.825, 0.1919, 0.9646], ["O", 0.2058, 0.4224, 0.6826], ["O", 0.183, 0.4744, 0.9227], ["B", 0.1525, 0.5513, 0.7687], ["O", 0.964, 0.9787, 0.6115], ["O", 0.8847, 0.209, 0.6116], ["B", 0.4094, 0.0726, 0.9492], ["B", 0.3977, 0.6051, 0.7587], ["O", 0.4354, 0.7246, 0.7356], ["Mg", 0.4047, 0.1194, 0.6398], ["B", 0.0924, 0.3007, 0.6648], ["B", 0.1204, 0.1733, 0.8916], ["O", 0.984, 0.0858, 0.8839], ["B", 0.9717, 0.3668, 0.7413], ["O", 0.6056, 0.4859, 0.9243], ["O", 0.4149, 0.9066, 0.8796], ["B", 0.8035, 0.7475, 0.8161], ["B", 0.246, 0.5878, 0.8402], ["O", 0.2092, 0.9955, 0.6623], ["O", 0.1746, 0.2379, 0.6502], ["O", 0.1696, 0.2586, 0.8104], ["O", 0.2419, 0.3775, 0.6099], ["O", 0.0361, 0.3594, 0.647], ["O", 0.5794, 0.3207, 0.6513], ["O", 0.9756, 0.2508, 0.7346], ["O", 0.8546, 0.017, 0.8191], ["O", 0.1942, 0.3807, 0.9645], ["B", 0.4052, 0.6168, 0.7182], ["O", 0.8038, 0.8394, 0.9308], ["B", 0.5587, 0.2919, 0.7509], ["O", 0.7218, 0.5655, 0.6489], ["O", 0.2014, 0.1237, 0.9003], ["O", 0.7494, 0.7058, 0.7207], ["O", 0.7715, 0.6083, 0.8131], ["O", 0.6256, 0.432, 0.7551], ["B", 0.5535, 0.9994, 0.8895], ["O", 0.5567, 0.6786, 0.9254], ["O", 0.8256, 0.8119, 0.6453], ["O", 0.928, 0.9425, 0.7027], ["B", 0.5955, 0.4443, 0.9513], ["O", 0.1159, 0.5797, 0.837], ["O", 0.0551, 0.7507, 0.6525], ["O", 0.3104, 0.6232, 0.6093], ["O", 0.0297, 0.3631, 0.8127], ["O", 0.3473, 0.6965, 0.8545], ["O", 0.116, 0.6579, 0.9274], ["O", 0.4017, 0.0181, 0.8033], ["Mg", 0.1719, 0.9995, 0.9342], ["O", 0.978, 0.4592, 0.6111], ["B", 0.3273, 0.8044, 0.8626], ["O", 0.008, 0.4366, 0.9612], ["O", 0.928, 0.0528, 0.7733], ["B", 0.0445, 0.7591, 0.6244], ["B", 0.873, 0.5807, 0.8242], ["B", 0.1844, 0.7089, 0.9512], ["B", 0.0663, 0.7214, 0.7083], ["B", 0.7507, 0.2527, 0.7623], ["O", 0.615, 0.2146, 0.7632], ["O", 0.1566, 0.8235, 0.6089], ["B", 0.2899, 0.2451, 0.81], ["O", 0.5614, 0.9365, 0.792], ["O", 0.879, 0.4614, 0.8186], ["O", 0.6584, 0.3747, 0.9618], ["O", 0.2127, 0.8135, 0.8545], ["O", 0.9057, 0.2335, 0.8625], ["B", 0.2373, 0.2643, 0.6259], ["O", 0.621, 0.1136, 0.8263], ["B", 0.5184, 0.5416, 0.9209], ["O", 0.388, 0.4543, 0.9098], ["O", 0.8824, 0.2988, 0.9217], ["O", 0.5233, 0.6453, 0.7724], ["Mg", 0.6641, 0.0425, 0.9441], ["B", 0.8347, 0.8937, 0.6218], ["B", 0.3308, 0.5244, 0.6731], ["O", 0.2341, 0.1884, 0.7135], ["B", 0.2538, 0.4184, 0.9093], ["O", 0.9021, 0.6938, 0.6151], ["Mg", 0.8363, 0.2016, 0.8224], ["O", 0.6582, 0.4372, 0.6078], ["O", 0.7685, 0.9807, 0.8631], ["O", 0.1692, 0.8175, 0.6948], ["O", 0.5096, 0.4796, 0.9655], ["B", 0.573, 0.326, 0.6807], ["O", 0.6436, 0.854, 0.9606], ["O", 0.708, 0.8585, 0.6111], ["B", 0.8357, 0.0917, 0.762], ["O", 0.0144, 0.1974, 0.6842], ["B", 0.9636, 0.3395, 0.623], ["O", 0.2623, 0.4821, 0.831], ["B", 0.5266, 0.0168, 0.8049], ["B", 0.1506, 0.8615, 0.6679], ["B", 0.0821, 0.6802, 0.854], ["O", 0.2853, 0.5899, 0.7754], ["B", 0.8853, 0.8345, 0.9517], ["O", 0.8458, 0.3619, 0.7466], ["B", 0.3682, 0.2178, 0.7135], ["Mg", 0.5587, 0.4998, 0.7848], ["O", 0.3287, 0.1195, 0.9632], ["O", 0.301, 0.1976, 0.6156], ["B", 0.1564, 0.3681, 0.8176], ["O", 0.1612, 0.3171, 0.8908], ["O", 0.8796, 0.8416, 0.796], ["O", 0.4886, 0.1351, 0.6012], ["O", 0.1154, 0.8459, 0.904]]}, "definitions": "The barrier for holes is the channel's valence edge less the insulator's, and that for electrons is the insulator's conduction edge less the channel's. By our own rule, the glass's valence edge passes over one filled level for every 20 anions, which in oxides usually puts it 0.2 to 0.7 eV under the highest, and with nitrogen can put it further. Its conduction edge passes over up to as many empty levels that are spread over fewer than ten atoms.", "run_times": ["r²SCAN and HSE06 on the channel's crystal (4 atoms): 11 s on 16 vCPUs (Intel Xeon).", "melt, quench and vibrations of the glass with PET-MAD, 6 runs (132 atoms): 3,527 to 3,620 s each on 4 vCPUs (AMD EPYC).", "r²SCAN relaxation of the glass in the DFT code, 6 runs (132 atoms): 134 to 739 s each on 16 vCPUs (AMD EPYC, Intel Xeon).", "levels of the glass in the DFT code, once with HSE06 and twice with dielectric-dependent PBE0, 6 runs (132 atoms): 233 to 580 s each on 16 vCPUs (AMD EPYC, Intel Xeon).", "melt and quench of the insulator on the channel with PET-MAD, 10 runs (321 atoms): 1,649 to 3,174 s each on 16 vCPUs (AMD EPYC, Intel Xeon).", "r²SCAN relaxation of the stack in the DFT code, 10 runs (411 atoms): 580 to 1,774 s each on 16 vCPUs (Intel Xeon)."]}